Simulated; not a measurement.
{"formula": "TaVCo", "space_group": "Amm2", "property": "magnetic ground state among collinear orders", "method": {"name": "r²SCAN", "program": "dft", "known_error": "On metals of V to Ni other than oxides and halides in our tests, it told rightly whether a magnet has a net moment or is an antiferromagnet in 82 of 96, made strong magnets' net moments 14% too large on average, and gave moments to 13 of 22 that have no magnetic order. Its competing phases and elements may have used any of our builds. Put on one zero, their energies agreed within 0.13 meV per atom in nine of ten, but about one magnetic run in fifty ended in another state."}, "notes": ["The moments are spins alone, and a site's is that within a sphere whose radius is about 0.4 of its atom's shortest bond.", "A label such as Ta1 counts that element's sites, in the structure's order.", "The values with spin–orbit coupling rest on a further run, with no atom moved and the spins started along c. All the others leave it out.", "r²SCAN puts the magnetic metals Cr, Fe and Co too low in energy beside many of their compounds, so one that has been made can seem unstable, most of all where that element is among its competing phases.", "Plain r²SCAN's moments in the antiferromagnetic metals that we tested were about right where the measured ones are large, but 1 to 2 μB too high where those are about 2 μB or less. Plain r²SCAN also gives moments, small or large, to many metals that have no magnetic order."], "caution": "Some of these results are doubtful; see the notes after them.", "values": {"magnetic_order": "antiferromagnetic", "kind_of_order_is_decided_in_this_method": true, "net_moment_μB_per_formula_unit": 0.0, "site_moments_μB": {"Ta1": [0.17, -0.17], "Ta2": [0.1, -0.1], "V2": [0.28, -0.28], "Co1": [1.26, -1.26], "Co2": [1.41, -1.41]}, "with_spin_orbit": {"sizes_of_spin_moments_μB": {"Ta": 0.12, "V": {"from": 0.0, "to": 0.28}, "Co": {"from": 1.25, "to": 1.4}}}, "without_it_on_the_same_k_points": {"sizes_of_spin_moments_μB": {"Ta": 0.13, "V": {"from": 0.0, "to": 0.28}, "Co": {"from": 1.26, "to": 1.41}}}, "list_of_orders": [{"order": "the ground state's order (spins opposed in none of the Co2–Co2 pairs at 2.40 Å, none of the Co1–Co2 pairs at 2.45 Å, all of the Co1–Co1 pairs at 4.08 Å and none of the Co1–Co2 pairs at 4.14 Å)", "energy_meV_per_magnetic_atom": -10.9}, {"order": "spins opposed in none of the Co2–Co2 pairs at 2.40 Å, none of the Co1–Co2 pairs at 2.45 Å, none of the Co1–Co1 pairs at 4.08 Å and all of the Co1–Co2 pairs at 4.14 Å", "energy_meV_per_magnetic_atom": -5.8}, {"order": "spins opposed in none of the Co2–Co2 pairs at 2.40 Å, none of the Co1–Co2 pairs at 2.45 Å, all of the Co1–Co1 pairs at 4.08 Å and all of the Co1–Co2 pairs at 4.14 Å", "energy_meV_per_magnetic_atom": -3.5}, {"order": "parallel spins", "energy_meV_per_magnetic_atom": 0}, {"order": "spins opposed in all of the Co2–Co2 pairs at 2.40 Å, none of the Co1–Co2 pairs at 2.45 Å, none of the Co1–Co1 pairs at 4.08 Å and half of the Co1–Co2 pairs at 4.14 Å", "energy_meV_per_magnetic_atom": 0.1}]}, "structure": {"cell": {"a": 7.994, "b": 4.933, "c": 8.388}, "sites": [["Ta", "4c", 0.194, 0, 0], ["Ta", "4c", 0.3153, 0, 0.3351], ["V", "2a", 0, 0, 0.4933], ["V", "2b", 0.5, 0, 0.8255], ["V", "4d", 0, 0.2456, 0.2486], ["Co", "4c", 0.2543, 0, 0.664], ["Co", "4e", 0.5, 0.2433, 0.0753]], "relaxed_in": "r²SCAN", "starting_structure": "a calculated one from the Materials Project"}, "ground_state": {"method": "r²SCAN", "program": "dft", "energy_above_hull_meV_per_atom": 29}, "notes_on_the_results": {"notes": ["By their coarse meshes of k-points, the list's energies can be several meV off.", "Another structure of this formula, one from OQMD in space group Amm2 too but with its atoms arranged differently, lies 12 meV per atom below the crystal.", "Spins are parallel out to 3.93 Å, and opposed in all of the Co1–Co1 pairs at 4.07 Å and in none of the Co1–Co2 pairs at 4.15 Å. The spins form (100) layers 2.0 to 4.1 Å apart, three up and three down.", "This is the lowest state found from 18 collinear starts. The list's distances and energies, per Co, are from rougher runs with fewer k-points, on the structure relaxed from parallel spins. With the two compared states relaxed and with the full k-points, this state lies 11.7 meV per Co below parallel spins. The list leaves out further states, from +12.9 up."]}}